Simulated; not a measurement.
{"formula": "Sr2ScAlO5", "space_group": "Cmc2_1", "property": "electric field gradients and quadrupole couplings", "method": {"name": "r²SCAN", "program": "dft", "known_error": "In our tests on 74 crystals, 83 quadrupole couplings of various elements lay typically 10% from the measured ones, and within 25% four times in five, though small ones can be far off."}, "notes": ["The gradients are for atoms at rest. Vzz is the tensor's principal value of largest size. A coupling is the size of eQVzz/h, for the isotope's tabulated quadrupole moment Q (Stone, IAEA, INDC(NDS)-0833, 2021). A site's number counts its element's sites in the structure's order.", "The remaining notes are on the crystal's structure and ground state.", "The gap in r²SCAN is typically 20 to 30% too narrow, by our tests."], "caution": "Some of these results are doubtful; see the notes after them.", "structure": {"cell": {"a": 3.256, "b": 14.034, "c": 10.625}, "sites": [["Sr", "4a", 0, 0.1043, 0], ["Sr", "4a", 0, 0.138, 0.3547], ["Sc", "4a", 0, 0.2118, 0.6444], ["Al", "4a", 0, 0.4481, 0.2375], ["O", "4a", 0, 0.0438, 0.6618], ["O", "4a", 0, 0.288, 0.0178], ["O", "4a", 0, 0.3224, 0.2747], ["O", "4a", 0, 0.3506, 0.67], ["O", "4a", 0, 0.497, 0.8839]], "relaxed_in": "r²SCAN", "starting_structure": "a calculated one from the Alexandria database"}, "values": {"sites": {"Sr1": {"Vzz_1e21_V_per_m2": -10.6, "asymmetry": 0.11, "isotope": "87Sr", "quadrupole_coupling_size_MHz": 78.0, "highest_NQR_line_MHz": 13.0}, "Sr2": {"Vzz_1e21_V_per_m2": 0.81, "asymmetry": 0.02, "isotope": "87Sr", "quadrupole_coupling_size_MHz": 5.96, "highest_NQR_line_MHz": 0.993}, "Sc": {"Vzz_1e21_V_per_m2": 2.6, "asymmetry": 0.75, "isotope": "45Sc", "quadrupole_coupling_size_MHz": 13.8, "highest_NQR_line_MHz": 2.78}, "Al": {"Vzz_1e21_V_per_m2": 2.26, "asymmetry": 0.46, "Vzz_axis": "at 77° to its shortest bond (to O)", "isotope": "27Al", "quadrupole_coupling_size_MHz": 8.01, "highest_NQR_line_MHz": 2.31}, "O1": {"Vzz_1e21_V_per_m2": 4.62, "asymmetry": 0.19, "isotope": "17O", "quadrupole_coupling_size_MHz": 2.86, "highest_NQR_line_MHz": 0.852}, "O2": {"Vzz_1e21_V_per_m2": 1.11, "asymmetry": 0.96, "isotope": "17O", "quadrupole_coupling_size_MHz": 0.688, "highest_NQR_line_MHz": 0.183}, "O3": {"Vzz_1e21_V_per_m2": 1.27, "asymmetry": 0.45, "isotope": "17O", "quadrupole_coupling_size_MHz": 0.785, "highest_NQR_line_MHz": 0.227}, "O4": {"Vzz_1e21_V_per_m2": 1.52, "asymmetry": 0.28, "isotope": "17O", "quadrupole_coupling_size_MHz": 0.941, "highest_NQR_line_MHz": 0.278}, "O5": {"Vzz_1e21_V_per_m2": 2.22, "asymmetry": 0.04, "isotope": "17O", "quadrupole_coupling_size_MHz": 1.38, "highest_NQR_line_MHz": 0.413}}}, "ground_state": {"method": "r²SCAN", "program": "dft", "energy_above_hull_meV_per_atom": 78, "magnetic_order": "none"}, "notes_on_the_results": {"notes": ["By Löwdin's projections, Al's p orbital along the axis of Vzz holds 0.41 electrons, and the two across it 0.43 each on average. These counts move charge from anions to cations, so they compare only between sites with like neighbours, and to about 0.03 electron. In our tests an imbalance of under 0.2 electron followed the gradient poorly.", "Where the asymmetry is near 1, Vzz's sign and axis say little.", "The remaining notes are on the crystal's structure and ground state.", "The crystal lies 78 meV per atom above another structure of this formula, one built by analogy with a form of Sr₂ScGaO₅, in space group Ima2."]}, "run_times": {"this_property": ["r²SCAN single point with electric field gradients (18 atoms, 180 k-points): 39 s on 4 vCPUs (Intel Xeon).", "r²SCAN single point (18 atoms, 180 k-points): 65 s on 4 vCPUs (Intel Xeon).", "Together these used 6.9 vCPU-minutes."]}}